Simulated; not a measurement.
{"formula": "Cs2TaI4Cl2", "space_group": "C2/m", "property": "electric field gradients and quadrupole couplings", "method": {"name": "r²SCAN+rVV10", "program": "dft", "known_error": "In our tests on 74 crystals, none a known magnet or with a U, 83 quadrupole couplings lay typically 10% from the measured ones, but small ones can be far off, and in four salts with nearly degenerate d orbitals Fe's Mössbauer splittings were mostly 1.6 to 3 times too large."}, "notes": ["The gradients are for atoms at rest. Vzz is the tensor's principal value of largest size. A coupling is the size of eQVzz/h, for the isotope's tabulated quadrupole moment Q (Stone, IAEA, INDC(NDS)-0833, 2021).", "Spin–orbit coupling is left out, which can move the gradients at and beside Ta and I. In our tests it moved some heavy elements' by next to nothing, and Bi's in Bi₂Se₃ by over half.", "The gradients are those of the magnetic state, whose order, uneven filling of the orbitals or slight distortion can give a site a gradient or an asymmetry that the structure's symmetry forbids. Where it makes a site's atoms differ, the largest is given. An NQR line leaves out the hyperfine field of that order, which would split it.", "The remaining notes are on the crystal's structure and ground state.", "Without a U, the gap in r²SCAN+rVV10 of a compound with moments on an open d shell can be several times too narrow.", "The magnetic orders were compared without spin–orbit coupling, which is strong on Ta, and can change which is lowest.", "r²SCAN+rVV10 can choose the wrong magnetic order, or give one to a crystal that really has none."], "values": {"sites": {"Cs": {"Vzz_1e21_V_per_m2": -2.06, "asymmetry": 0.12, "isotope": "133Cs", "quadrupole_coupling_size_MHz": 0.171, "highest_NQR_line_MHz": 0.037}, "Ta": {"Vzz_1e21_V_per_m2": -5.62, "asymmetry": 0.15, "isotope": "181Ta", "quadrupole_coupling_size_MHz": 431, "highest_NQR_line_MHz": 92.1}, "I": {"Vzz_1e21_V_per_m2": 33.5, "asymmetry": 0.27, "isotope": "127I", "quadrupole_coupling_size_MHz": 557, "highest_NQR_line_MHz": 165}, "Cl": {"Vzz_1e21_V_per_m2": 5.6, "asymmetry": 0.14, "Vzz_axis": "towards a neighbouring Ta", "isotope": "35Cl", "quadrupole_coupling_size_MHz": 11.1, "highest_NQR_line_MHz": 5.55}}}, "structure": {"cell": {"a": 13.215, "b": 8.156, "c": 6.534, "beta": 98.72}, "sites": [["Cs", "4i", 0.3497, 0, 0.2184], ["Ta", "2a", 0, 0, 0], ["I", "8j", 0.1032, 0.2439, 0.2614], ["Cl", "4i", 0.1345, 0, 0.8021]], "relaxed_in": "r²SCAN+rVV10", "starting_structure": "a calculated one from the Alexandria database"}, "ground_state": {"method": "r²SCAN+rVV10", "program": "dft", "energy_above_hull_meV_per_atom": 13, "magnetic_order": "antiferromagnetic"}, "notes_on_the_results": {"notes": ["By Löwdin's projections, Cl's p orbital along the axis of Vzz holds 1.72 electrons, and the two across it 1.81 each on average. These counts move charge from anions to cations, so they compare only between sites with like neighbours, and to about 0.03 electron. In our tests an imbalance of under 0.2 electron followed the gradient poorly."]}, "run_times": {"this_property": ["r²SCAN+rVV10 single point with electric field gradients (18 atoms, 72 k-points, spin-polarised): 1.7 min on 16 vCPUs (Intel Xeon).", "r²SCAN+rVV10 single point (18 atoms, 72 k-points, spin-polarised): 70 s on 16 vCPUs (AMD EPYC).", "Together these used 46 vCPU-minutes."]}}